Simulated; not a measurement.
{"formula": "YNiAl", "space_group": "P-62m", "property": "relaxed structure and ground state", "method": {"name": "PBEsol", "program": "VASP 6.6.1", "in_general": "The crystal is relaxed with density functional theory in VASP, a plane-wave PAW code, using PBEsol, a GGA functional, with spin. DFT starts from a learned potential's guess (PET-MAD or PET-OMat) where that lies near the starting structure, and from the starting structure too where the guess goes far. A few collinear magnetic orders are tried wherever a moment survives, and the relaxation keeps the starting symmetry unless such an order lowers it. All this is at 0 K, for perfectly ordered crystals, without zero-point energy, spin–orbit coupling, a Hubbard U or long-range dispersion forces. VASP gives the energies, forces and stresses, and our own optimiser moves the atoms and the cell, with the stress corrected for the finite cutoff."}, "values": {"volume_Å3_per_atom": 17.62, "density_g_per_cm3": 5.49, "formation_energy_eV_per_atom": -0.609, "band_gap_eV": 0.0, "magnetic_order": "none"}, "structure": {"cell": {"a": 6.872, "c": 3.877}, "sites": [["Y", "3f", 0.4169, 0, 0], ["Ni", "1a", 0, 0, 0], ["Ni", "2d", "1/3", "2/3", 0.5], ["Al", "3g", 0.7647, 0, 0.5]], "relaxed_in": "PBEsol", "starting_structure": "a calculated one from the Materials Project", "before_relaxation": {"space_group": "P-62m", "cell": {"a": 6.938, "c": 3.888}, "sites": [["Y", "3f", 0.417, 0, 0], ["Ni", "1a", 0, 0, 0], ["Ni", "2d", "1/3", "2/3", 0.5], ["Al", "3g", 0.7675, 0, 0.5]]}}, "notes_on_the_results": {"notes": ["Relaxed YNiAl: space group P-62m, 9 atoms in the primitive cell, 17.62 Å³ per atom, 5.49 g/cm³", "Neighbours: Y has 5 Ni (4 at 2.83 and 1 at 2.87 Å), 6 Al (2 at 3.08 and 4 at 3.15 Å) and 4 Y at 3.58 Å. Ni1 has 6 Al at 2.52 Å and 3 Y at 2.87 Å. Ni2 has 3 Al at 2.69 Å and 6 Y at 2.83 Å. Al has 4 Ni (2 at 2.52 and 2 at 2.69 Å), 2 Al at 2.80 Å and 6 Y (2 at 3.08 and 4 at 3.15 Å). The shortest Ni–Ni distance is 3.88 Å.", "Formation energy: −0.609 eV per atom, from hcp Y (space group P6_3/mmc), ferromagnetic fcc Ni (space group Fm-3m) and fcc Al (space group Fm-3m).", "Magnetism: no moments. No lower state came from starting with parallel or opposed spins.", "Band gap (PBEsol): none, so it is a metal. The density of states at the Fermi level, averaged over about 0.1 eV, is 0.82 per eV per atom."]}, "run_times": {"this_calculation": ["VASP, PBEsol single point, 9 runs (9 atoms): from 54 s (45 k-points, spin-polarised, light settings) to 3.4 min (200 k-points, spin-polarised, light settings) on 16 vCPUs, summing to 13 min.", "VASP, PBEsol single point (18 atoms, 100 k-points, spin-polarised, light settings): 3.5 min on 32 vCPUs (AMD EPYC).", "The learned potential PET-OMat, finite-difference Hessian to precondition DFT's relaxation, 2 runs (9 atoms): 11 s each on 4 vCPUs (AMD EPYC).", "VASP, PBEsol relaxation, 2 runs (9 atoms): 3.2 min (360 k-points, 4 steps) and 8.4 min (200 k-points, 10 steps) on 16 vCPUs.", "VASP, PBEsol single point with band energies (9 atoms, 360 k-points, bands at 88 k-points): 83 s on 16 vCPUs (AMD EPYC).", "Together these used 8.9 vCPU-hours."]}}